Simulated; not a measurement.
{"formula": "TiFe6Ge6", "space_group": "P6/mmm", "property": "dilute substitutional solute", "of": {"solute": "P"}, "method": {"name": "r²SCAN supercell, relaxed in a fixed cell and corrected for its strain", "program": "dft", "known_error": "In pure non-magnetic metals, plain r²SCAN missed 22 measured heats of solution by 0.13 eV on average and up to 0.5, 32 changes of volume by 0.6 Å³ and up to 3.8, with transition metals' the worst, and 18 bindings with a vacancy by 0.07 eV and up to 0.2, and all three heats at saturation were 0.3 to 0.7 eV too high; no compound was checked; no magnet was checked in this functional."}, "notes": ["One atom of P took the place of one of Ge or Ti or Fe in an antiferromagnetic supercell of 52 atoms that repeats every 9.5 Å, and the atoms were relaxed in the fixed cell. Each of five unlike sites was calculated.", "An element's sites are numbered in the order in which the structure lists them.", "The remaining notes are on the crystal's structure and ground state.", "r²SCAN puts the magnetic metals Cr, Fe and Co too low in energy beside many of their compounds, so one that has been made can seem unstable, most of all where that element is among its competing phases.", "r²SCAN can give a metal moments that are too large, or that the real one lacks, and can choose the wrong order."], "caution": "Some of these results are doubtful; see the notes after them.", "structure": {"cell": {"a": 5.024, "c": 8.077}, "sites": [["Ti", "1a", 0, 0, 0], ["Fe", "6i", 0.5, 0, 0.2494], ["Ge", "2c", "1/3", "2/3", 0], ["Ge", "2d", "1/3", "2/3", 0.5], ["Ge", "2e", 0, 0, 0.3308]], "relaxed_in": "r²SCAN", "starting_structure": "a calculated one from the Materials Project"}, "values": {"replaces": "Ge", "site": ["Ge", "2e", 0, 0, 0.3308], "heat_of_solution_from_its_element_eV": -0.39, "chemical_potential_of_the_replaced_atom_for_that_heat_from_its_element_eV": 0.0, "heat_of_solution_at_saturation_eV": 1.07, "change_of_volume_Å3_per_solute_atom": -0.6}, "ground_state": {"method": "r²SCAN", "program": "dft", "energy_above_hull_meV_per_atom": 7, "magnetic_order": "antiferromagnetic"}, "notes_on_the_results": {"notes": ["Its heat of solution on Ge3 is −0.39 eV, counted from black P (space group Cmce; measured enthalpies usually start from red P or else from white P, which lies higher), so dissolving it gives off heat. That is for the growth of the host that favours the solute most, with a chemical potential, counted from the element at 0 K, of 0.00 eV for Ge, in equilibrium with elemental Ge. The heat would be −0.31 eV on Ge1, 0.01 eV on Ge2, 2.26 eV on Ti and 2.57 eV on Fe, in the growth that favours each. At saturation the heat on Ge3 is 1.07 eV, with chemical potentials, counted from the elements at 0 K, of −1.47 eV for P and 0.00 eV for Ge, in equilibrium with solid TiFeGe from our own calculations and solid TiFeP from the Materials Project. That heat depends on how stable solid TiFeGe really is, for which only a predicted structure was used. The higher the heat at saturation, the less dissolves.", "With the P on Ge3, relaxing moves the nearest atoms: 6 Fe by 0.03 Å inwards; 1 Ti by 0.02 Å inwards; 1 Ge by 0.10 Å outwards. The P ends 0.22 Å off the site, and as nearest neighbours has 1 Ti at 2.43 Å, 6 Fe at 2.52 Å and 1 Ge at 3.05 Å. By the cell's stress and the host's bulk modulus, each atom of P would shrink the crystal by 0.6 Å³, or 5% of a mean atom's volume. The P has next to no moment.", "On Ge1 the P would change the volume by −4.0 Å³, and has 6 Fe at 2.43 Å, 3 Ti at 2.82 Å and 3 Ge at 2.97 Å. On Ge2 it would change the volume by −3.2 Å³, and has 6 Fe at 2.42 Å and 3 Ge at 2.99 Å. On Ti it would change the volume by +6.1 Å³, ends 0.86 Å off the site, and has 5 Ge at 2.39 to 2.86 Å and 4 Fe at 2.59 to 2.74 Å. On Fe it would change the volume by +7.9 Å³, ends 0.98 Å off the site, and has 2 Fe at 2.19 Å, 3 Ge at 2.29 to 2.55 Å and 1 Ti at 2.42 Å.", "No site between the atoms was calculated. Each cell was relaxed again after the P had been pushed 0.3 Å off its place, so that no symmetry could hold it. That lowered the cell's energy by 0.77 eV for the lone P on Ti and 0.21 eV for the lone P on Fe, and the results above are for those forms. A lower form may still have been missed. Zero-point motion and the entropy of vibrations are left out.", "Only the neutral solute was calculated. The host's bands only touch or overlap slightly, so the real crystal may have a gap, and a charged solute may then cost less."]}, "run_times": {"this_property": ["Choice of a supercell: 2 s on 16 vCPUs (AMD EPYC).", "r²SCAN single point, 10 runs (spin-polarised): from 40 s (13 atoms, 864 k-points) to 9.4 min (52 atoms, 6×6×6 k-mesh) on 16 vCPUs (AMD EPYC), summing to 43 min.", "r²SCAN relaxation in a fixed cell, 17 runs (52 atoms, 3×3×3 k-mesh, spin-polarised): from 63 s (4 steps) to 4.0 min (8 steps) on 16 vCPUs (AMD EPYC), summing to 35 min.", "Together these used 21 vCPU-hours.", "Its runs, timed or not, include those on the perfect crystal, but not any shared ones behind its elements' energies and its competing phases."]}}